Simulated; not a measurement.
{"formula": "NaV5S8", "space_group": "Cm", "property": "relaxed structure and formation energy", "method": {"name": "r²SCAN", "program": "dft", "known_error": "On compounds other than oxides and halides in our tests, it missed measured formation enthalpies by 0.06 eV per atom and volumes by 1.6% on average. Its competing phases and elements may have used any of our builds. Put on one zero, their energies agreed within 0.13 meV per atom in nine of ten, but about one magnetic run in fifty ended in another state."}, "notes": ["A learned potential took the relaxation's first steps, and DFT finished it. No distortion of lower symmetry was looked for, except any that an order of spins or orbitals brings, so the crystal may be unstable against one.", "The hull is built from a list of measured and predicted phases of these elements, in the same method. Most of those were relaxed by a learned potential and then loosely by DFT, which in a few left the potential's cell as it was.", "In our tests the cohesive energies of 22 transition metals missed by 0.4 eV per atom on average, and a compound carries its elements' errors in proportion.", "A label such as V1 counts that element's sites, in the structure's order.", "The formation energy is relative to bcc Na, bcc V and orthorhombic S₈.", "r²SCAN can choose the wrong magnetic order, or give one to a crystal that really has none."], "caution": "Some of these results are doubtful; see the notes after them.", "structure": {"cell": {"a": 17.712, "b": 3.488, "c": 8.46, "beta": 106.18}, "sites": [["Na", "2a", 0, 0, 0], ["V", "2a", 0.1349, 0, 0.4676], ["V", "2a", 0.191, 0, 0.8474], ["V", "2a", 0.4748, 0, 0.5054], ["V", "2a", 0.7689, 0, 0.1481], ["V", "2a", 0.8336, 0, 0.528], ["S", "2a", 0.0576, 0, 0.6551], ["S", "2a", 0.2455, 0, 0.344], ["S", "2a", 0.3176, 0, 0.0107], ["S", "2a", 0.4026, 0, 0.7015], ["S", "2a", 0.5593, 0, 0.3074], ["S", "2a", 0.6418, 0, 0.9858], ["S", "2a", 0.7206, 0, 0.656], ["S", "2a", 0.9045, 0, 0.3372]], "relaxed_in": "r²SCAN", "before_relaxation": {"source": "a calculated one from the Alexandria database", "space_group": "C2/m", "cell": {"a": 17.294, "b": 3.24, "c": 8.4, "beta": 105.01}, "sites": [["Na", "2a", 0, 0, 0], ["V", "2d", 0, 0.5, 0.5], ["V", "4i", 0.1443, 0, 0.4869], ["V", "4i", 0.2111, 0, 0.8596], ["S", "4i", 0.075, 0, 0.6803], ["S", "4i", 0.2595, 0, 0.3428], ["S", "4i", 0.3427, 0, 0.9999], ["S", "4i", 0.4198, 0, 0.6957]]}}, "values": {"formation_energy_eV_per_atom": -1.251, "energy_above_hull_meV_per_atom": 14, "cohesive_energy_eV_per_atom": 4.68, "band_gap_eV": 0.33, "gap_is_direct": false, "least_direct_gap_eV": 0.38, "density_g_per_cm3": 3.53, "volume_Å3_per_atom": 17.93, "magnetic_order": "ferrimagnetic", "kind_of_order_is_decided_in_this_method": true, "net_moment_μB_per_formula_unit": 2.0, "dimensions_of_bonding": 3, "is_polar": true, "nearest_neighbours_Å": {"V–S": 2.28, "Na–S": 3.06}, "neighbours": {"Na": "7 S at 3.06 to 3.35 Å [3 more S at 3.69 to 3.70 Å]", "V1": "6 S at 2.37 to 2.56 Å and 1 V at 3.09 Å [VS₆ octahedron, angles 82 to 98°]", "V2, V4 and V5": "6 S at 2.28 to 2.56 Å and 3 V at 3.08 to 3.10 Å [VS₆ octahedron, uneven bonds, angles 81 to 98°]", "V3": "6 S at 2.36 to 2.54 Å and 2 V at 3.10 Å [VS₆ octahedron, angles 85 to 97°]", "S1": "4 V (1 at 2.37, 2 at 2.40 and 1 at 2.47 Å) and 1 Na at 3.35 Å", "S2 and S7": "5 V at 2.47 to 2.56 Å", "S3": "3 V (1 at 2.28 and 2 at 2.39 Å)", "S4 and S6": "3 V at 2.29 to 2.40 Å and 2 Na at 3.09 to 3.16 Å", "S5": "3 V (2 at 2.38 and 1 at 2.54 Å) and 2 Na at 3.06 Å", "S8": "4 V (1 at 2.30, 2 at 2.37 and 1 at 2.49 Å)"}, "shortest_distances_of_other_pairs_Å": {"Na–Na": 3.49, "Na–V": 3.94}, "lowest_mixture_of_other_formulas": [{"formula": "V3S4", "space_group": "C2/m", "share_of_atoms": 0.5, "formation_energy_eV_per_atom": -1.304, "structure_is_from": "the Materials Project"}, {"formula": "NaV2S4", "space_group": "C2/m", "share_of_atoms": 0.5, "formation_energy_eV_per_atom": -1.227, "structure_is_from": "Alexandria"}], "energy_above_that_mixture_meV_per_atom": 14}, "notes_on_the_results": {"notes": ["The crystal's relaxation began in space group C2/m with 14 atoms in the primitive cell, and didn't keep that symmetry.", "Through its 7 S, Na shares faces with 2 Na and 1 V, edges with 4 V, and corners with 11 V. Through its 6 S, each V shares faces with 0 to 1 Na and 0 to 1 V, edges with 0 to 2 Na and 4 to 6 V, and corners with 2 to 3 Na and 4 to 6 V (V–S–V 125 to 133°).", "Another structure of this formula, one built by analogy with a form of CsV₅S₈, in space group C2/m, lies 8 meV per atom above the crystal.", "Against the structure on which the magnetic orders were first compared, the lowest one's relaxation strains the crystal by up to 1.5% and shifts atoms by up to 0.32 Å.", "The band gap runs from the top of the valence bands at a point near k = (0.69, 0, 0.26) in the minority spin to the bottom of the conduction bands at the zone-boundary point k = (1, 0, 0) in the other. At their nearest, the two edges' k-points lie 0.20 Å⁻¹ apart. The least direct gap within one spin lies at the zone-boundary point k = (1, 0, 0). Here k is in the reciprocal axes of the conventional cell.", "Without a U, the gap in r²SCAN of a compound with moments on an open d shell can be several times too narrow."]}, "run_times": {"relaxation_and_ground_state": ["The learned potential PET-OMat, first guess at the structure, which DFT may not use (14 atoms): 6 s on 4 vCPUs (AMD EPYC).", "r²SCAN single point (14 atoms, 60 k-points, spin-polarised): 2.9 min on 4 vCPUs (AMD EPYC).", "r²SCAN relaxation, 10 runs (spin-polarised): from 21 s (14 atoms, 192 k-points, 2 steps) to 96 s (28 atoms, 96 k-points, 6 steps) on 16 vCPUs, summing to 7.4 min.", "r²SCAN single point (14 atoms, 150 k-points, light settings): 25 s on 4 vCPUs (Intel Xeon).", "r²SCAN single point, 42 runs (spin-polarised): from 8 s (28 atoms, 75 k-points, light settings) to 45 s (28 atoms, 80 k-points, light settings) on 16 vCPUs, summing to 14 min.", "r²SCAN single point with band energies, 2 runs (14 atoms, 192 k-points, spin-polarised): 40 s (bands at 25 k-points) and 64 s (bands at 158 k-points) on 16 vCPUs (Intel Xeon).", "Together these used 6.3 vCPU-hours."]}}